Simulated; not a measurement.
{"reaction": "[Ru(H₂O)₆]³⁺ + C₃H₄N₂ ⇌ [Ru(C₃H₄N₂)(H₂O)₅]³⁺ + H₂O", "what": "Binding of C₃H₄N₂, to give Ru(III) with 1 × imidazole, at a net charge of +3", "ligand": {"name": "imidazole", "as_a_neutral_molecule": "C₃H₄N₂", "SMILES_without_its_movable_protons,_and_with_its_donors_numbered": "c1c[n-:1]c[n:2]1"}, "about": "An equilibrium in water at 25 °C and infinite dilution, of the sort that decides what wet etches, cleans and polishes dissolve and keep in solution. A complex here has one central atom, and is given in its lowest form found, with whatever number of bound waters that has. Ions and ligands are crossed to fill series, so many of these species would really precipitate, polymerise or react further, or form too slowly to be seen, and none of that is considered.", "series": ["Binding of C₃H₄N₂, to give M(III) with 1 × imidazole, at a net charge of +3", "Binding of L, with a charge of 0, to give Ru(III) with 1 × L, at a net charge of +3", "Binding of C₃H₄N₂, to give Ru(III) with n × imidazole, at a net charge of +3"], "method": {"solvent": "There are two models of the water, both inside a continuum. The fuller one gives each solute 12 explicit outer waters, beyond any that are bound to its centre. The other has no outer waters. The continuum has no hydrogen bonds, and hydrates small or highly charged ions too weakly, so without outer waters a reaction that neutralises charge is often too favourable by many powers of ten.", "structures": "The learned potential OrbMol-v2, with a cheap continuum and corrections from DFT, searched the number of bound waters, the donors, the protons' places, the shape and the conformation. The lowest forms were then relaxed in B3LYP-D4 by PySCF, in C-PCM water with SMD's radii, with def2-SVP on H to F, def2-TZVP on heavier atoms (less the main groups' f functions), and diffuse functions on N, chalcogens and halogens. They were ranked by their free energy in ωB97M-V, the main method, less 8 kJ/mol for each bound water, which is our estimate of its gain from outer waters. The lowest was given outer waters, as were any close second and any likely form with one or two more bound waters, which may last only among outer ones. The lowest of those was then taken, by that method and the potential's vibrations, or by DFT's own where those were in doubt. It's used in every method. The model with no outer waters uses the form from which that cluster was begun, which needn't be its own lowest. Except under its clusters, a species is described below as it is with no outer waters.", "outer_waters": "The learned potential searched about 250 arrangements of the outer waters on that form, and B3LYP-D4 relaxed the whole of the likeliest cluster in which the solute keeps its protons and ligands. Its vibrations are from one-sided differences of DFT's forces, less the potential's estimate of their anharmonic error. A solute X has the chemical potential of X(H₂O)₁₂, less that of (H₂O)₁₂ at a twelfth of the liquid's concentration. One minimum so stands for the liquid's many arrangements. Bound waters may come off as it relaxes, which leaves more than 12 outer ones, and those further ones are subtracted at water's own chemical potential. The solute's conformation isn't searched again among the waters, so it may keep an inner hydrogen bond that they would really open. A free ligand, or an ion with only water's ligands, usually has the mean of two or three independent searches. Any CCSD(T) value with outer waters is ωB97M-V's, plus what CCSD(T) changes in the reaction without them, in which each proton is for this counted as H₃O⁺ less H₂O. There is none if a species has another form among the waters.", "free_energies": "All methods share the terms for nuclear motion: a rigid rotor with B3LYP-D4's unscaled harmonic vibrations, from differences of its forces, with Grimme's free-rotor entropy for modes under about 100 cm⁻¹. Small imaginary wavenumbers, which waters' nearly free turns often give, count as real. The terms include the spin's multiplicity and the symmetry number, which for a complex and its clusters is that of its donors on the nearest ideal polyhedron, halved if it's chiral and its ligand isn't. A linear complex has the whole molecule's, if that is larger. Other forms, conformers and orbital degeneracy aren't counted. Solutes are at 1 mol/L, and water is the pure liquid.", "energies": "Final energies are single points by PySCF, in the def2-TZVPD basis with density fitting, in SMD's continuum of water at 25 °C, with SMD18's radii for Br and I and at least 2 Å for each metal. Elements past Kr have def2's scalar-relativistic core potentials, and there is no other relativity, no spin–orbit coupling and no counterpoise correction. The second continuum is C-PCM, with 1.2 times the van der Waals radii (1.32 Å for H, and at least 2.4 Å for metals) and no surface tensions. The values in a vacuum are on the same structures. There most ions with two or more negative charges don't bind their last electrons, which only the basis holds in. Open shells are unrestricted. Several fillings of the centre's open shell were tried where its levels lie close.", "water": "With outer waters, a water molecule's chemical potential is the step from (H₂O)₁₂ to (H₂O)₁₃, by the means of about 16 searches of each. Without them, it's that of one molecule in the continuum, at 55.34 mol/L.", "properties": "Charges, spins and Wiberg's bond orders are of ωB97M-V's orbitals in SMD, in intrinsic atomic orbitals that are built on the free atoms' Hartree–Fock orbitals. The frontier levels are that calculation's too, where the lowest empty one is often a diffuse state, and the dipole is about the centre of mass.", "tests": "Of 464 species that were searched again with twice the starts, 13 came out over 14 kJ/mol lower with outer waters, which is 2.5 powers of ten in a constant, and 13 as much higher. The largest fall was 25 kJ/mol. Of 925 searches of outer waters on ions that had several, 1 ended over 25 kJ/mol above their middle one, or the lower of two. Such a stray is left out, but wouldn't be noticed in a complex with a ligand, which nearly always has only one. In 189 reactions with no outer waters, ωB97M-V/def2-QZVPPD was 2.9 kJ/mol from the main method on average (4.2% of their free energies' mean size). In 189 reactions with no outer waters, ωB97M-V by Psi4 was 0.9 kJ/mol from the main method on average (1.3% of their free energies' mean size).", "runs": "The runs below include those on rival forms, whose warnings needn't apply to the forms that are used."}, "results": [{"model": "with 12 outer waters", "equation": "[Ru(H₂O)₆]³⁺ + C₃H₄N₂ ⇌ [Ru(C₃H₄N₂)(H₂O)₅]³⁺ + H₂O", "known_error": "Against 553 binding constants that were measured, or follow from measured constants, ωB97M-V's values with 12 outer waters were 2.5 powers of ten off on average (50% of their mean size), with a mean error of +1.8. The other methods' average misses were: PBE0-D3(BJ) 3.3, r²SCAN-D4 2.9, CCSD(T) 2.5 (on 131). Between like-charged cases that differ only in the ion or the ligand, the 2741 changes were off by 67% of their measured mean size, and 92% of the 1754 of a power of ten or more had the right sign. Within one oxidation state, the 2708 changes were off by 67% of their measured mean size, and 92% of the 1736 of a power of ten or more had the right sign. The check of ωB97M-V, whose marks were 2 powers of ten, 50% and 85%, was missed. For the 270 with a ligand that we class, like this one, as binding by one donor, the mean error was +0.3, with a standard deviation of 1.9. For the 24 with this ligand, the mean error was +1.0, with a standard deviation of 1.2. Too few have this case's charges or this ion to give an error for those.", "scatter": "Independent searches of one solute's outer waters scatter by about 6 kJ/mol, which here is a standard deviation of about 1.3 in the value.", "log₁₀ K of binding": {"ωB97M-V": 8.2, "PBE0-D3(BJ)": 7.8, "r²SCAN-D4": 7.8}, "agreement": "The 3 methods agree in sign, and span 0.4, or 5% of ωB97M-V's value. They share the structures and the model of the water, whose errors aren't in that spread."}, {"model": "with no outer waters", "equation": "[Ru(H₂O)₆]³⁺ + C₃H₄N₂ ⇌ [Ru(C₃H₄N₂)(H₂O)₅]³⁺ + H₂O", "known_error": "Against 553 binding constants that were measured, or follow from measured constants, ωB97M-V's values with no outer waters were 9.3 powers of ten off on average (185% of their mean size), with a mean error of +9.3. The other methods' average misses were: PBE0-D3(BJ) 10.0, r²SCAN-D4 10.1, LC-ωPBE-D3(BJ) 10.4, CCSD(T) 9.1 (on 188). Between like-charged cases that differ only in the ion or the ligand, the 2741 changes were off by 121% of their measured mean size, and 93% of the 1754 of a power of ten or more had the right sign. Within one oxidation state, the 2708 changes were off by 120% of their measured mean size, and 93% of the 1736 of a power of ten or more had the right sign. The check of ωB97M-V, whose marks were 2 powers of ten, 50% and 85%, was missed. For the 270 with a ligand that we class, like this one, as binding by one donor, the mean error was +6.9, with a standard deviation of 5.1. For the 24 with this ligand, the mean error was +1.2, with a standard deviation of 1.1. Too few have this case's charges or this ion to give an error for those.", "log₁₀ K of binding": {"ωB97M-V": 12.0, "PBE0-D3(BJ)": 12.9, "r²SCAN-D4": 12.7, "LC-ωPBE-D3(BJ)": 13.1}, "agreement": "The 4 methods agree in sign, and span 1.1, or 9% of ωB97M-V's value. They share the structures and the model of the water, whose errors aren't in that spread.", "in_another_continuum": {"ωB97M-V in C-PCM": 15.9}}], "free_energy's_parts_kJ_per_mol": {"ωB97M-V energy in a vacuum": -272.0, "ωB97M-V SMD solvation": 192.1, "B3LYP-D4 nuclear motion, with spin and symmetry": 11.6, "total with no outer waters": -68.3, "ωB97M-V change to the model with outer waters": 21.7, "total with 12 outer waters": -46.6}, "species": [{"species": "[Ru(H₂O)₆]³⁺", "spin": "doublet", "spins_tried": ["doublet"], "ωB97M-V_⟨S²⟩": 0.752, "coordination_number": 6, "shape": "octahedral", "bonds_to_the_centre": [{"donor": "H₂O", "B3LYP-D4_lengths_Å": [2.025, 2.026, 2.033, 2.034, 2.084, 2.084], "ωB97M-V_bond_orders": [0.41, 0.41, 0.41, 0.41, 0.35, 0.35]}], "ωB97M-V_charges_e": {"Ru": 1.47, "H₂O, on average": 0.26}, "ωB97M-V_spin_on_the_centre": 0.92, "most_positive_proton": {"on": "O", "ωB97M-V_charge_e": 0.459, "B3LYP-D4_bond_length_Å": 0.975}, "ωB97M-V_levels_eV": {"highest filled": -10.667, "lowest empty": -1.834}, "ωB97M-V_dipole_D": 0.03, "ωB97M-V_SMD_solvation_energy_kJ_per_mol": -1990.6, "B3LYP-D4_zero_point_energy_kJ_per_mol": 409.2, "symmetry_number": 24, "searched": {"relaxations by the learned potential": 396, "constitutions ranked by DFT": 6, "forms that DFT began to relax": 10}, "its_clusters_with_outer_waters": [{"hydrogen_bonds_given_to_the_outer_waters": 12, "hydrogen_bonds_taken_from_them": 2, "ωB97M-V_charge_on_them_e": 0.99, "B3LYP-D4_bonds_to_the_centre_Å": {"H₂O": [2.018, 2.02, 2.039, 2.05, 2.105, 2.11]}, "ωB97M-V_chemical_potential_less_that_with_no_outer_waters_kJ_per_mol": -108.7}, {"hydrogen_bonds_given_to_the_outer_waters": 12, "hydrogen_bonds_taken_from_them": 2, "ωB97M-V_charge_on_them_e": 0.98, "B3LYP-D4_bonds_to_the_centre_Å": {"H₂O": [2.026, 2.027, 2.041, 2.057, 2.096, 2.103]}, "ωB97M-V_chemical_potential_less_that_with_no_outer_waters_kJ_per_mol": -104.3}, {"hydrogen_bonds_given_to_the_outer_waters": 12, "hydrogen_bonds_taken_from_them": 2, "ωB97M-V_charge_on_them_e": 1.02, "B3LYP-D4_bonds_to_the_centre_Å": {"H₂O": [2.021, 2.027, 2.031, 2.058, 2.094, 2.121]}, "ωB97M-V_chemical_potential_less_that_with_no_outer_waters_kJ_per_mol": -104.6}]}, {"species": "C₃H₄N₂", "spin": "singlet", "the_ligands'_movable_protons_are_on": {"ring N": 1}, "most_positive_proton": {"on": "N", "ωB97M-V_charge_e": 0.364, "B3LYP-D4_bond_length_Å": 1.018}, "ωB97M-V_most_negative_donor's_charge_e": -0.49, "ωB97M-V_levels_eV": {"highest filled": -8.855, "lowest empty": 1.302}, "ωB97M-V_dipole_D": 5.42, "ωB97M-V_SMD_solvation_energy_kJ_per_mol": -39.2, "B3LYP-D4_zero_point_energy_kJ_per_mol": 186.9, "symmetry_number": 1, "searched": {"relaxations by the learned potential": 132, "constitutions ranked by DFT": 1, "forms that DFT began to relax": 1}, "its_clusters_with_outer_waters": [{"hydrogen_bonds_given_to_the_outer_waters": 1, "hydrogen_bonds_taken_from_them": 1, "ωB97M-V_charge_on_them_e": -0.06, "ωB97M-V_chemical_potential_less_that_with_no_outer_waters_kJ_per_mol": 12.3}, {"hydrogen_bonds_given_to_the_outer_waters": 1, "hydrogen_bonds_taken_from_them": 2, "ωB97M-V_charge_on_them_e": -0.07, "ωB97M-V_chemical_potential_less_that_with_no_outer_waters_kJ_per_mol": 14.3}, {"hydrogen_bonds_given_to_the_outer_waters": 1, "hydrogen_bonds_taken_from_them": 2, "ωB97M-V_charge_on_them_e": -0.08, "ωB97M-V_chemical_potential_less_that_with_no_outer_waters_kJ_per_mol": 11.4}]}, {"species": "[Ru(C₃H₄N₂)(H₂O)₅]³⁺", "spin": "doublet", "spins_tried": ["doublet"], "ωB97M-V_⟨S²⟩": 0.753, "coordination_number": 6, "shape": "octahedral", "opposite_each_other": ["H₂O and H₂O", "H₂O and H₂O", "H₂O and ring N of C₃H₄N₂"], "bonds_to_the_centre": [{"donor": "ring N of C₃H₄N₂", "B3LYP-D4_lengths_Å": [2.0], "ωB97M-V_bond_orders": [0.57]}, {"donor": "H₂O", "B3LYP-D4_lengths_Å": [2.037, 2.039, 2.084, 2.094, 2.095], "ωB97M-V_bond_orders": [0.4, 0.4, 0.32, 0.34, 0.34]}], "ωB97M-V_charges_e": {"Ru": 1.4, "C₃H₄N₂": 0.41, "H₂O, on average": 0.24}, "ωB97M-V_spin_on_the_centre": 0.92, "the_ligands'_movable_protons_are_on": {"ring N": 1}, "most_positive_proton": {"on": "O", "ωB97M-V_charge_e": 0.457, "B3LYP-D4_bond_length_Å": 0.975}, "ωB97M-V_levels_eV": {"highest filled": -9.731, "lowest empty": -1.835}, "ωB97M-V_dipole_D": 9.52, "ωB97M-V_SMD_solvation_energy_kJ_per_mol": -1806.8, "B3LYP-D4_zero_point_energy_kJ_per_mol": 534.5, "symmetry_number": 4, "searched": {"relaxations by the learned potential": 704, "constitutions ranked by DFT": 12, "forms that DFT began to relax": 10}, "B3LYP-D4_harmonic_wavenumbers_cm⁻¹": "39 57 79 119 125 153 174 178 184 194 198 213 216 231 240 248 293 305 376 420 424 438 450 472 511 527 622 630 638 656 698 761 768 786 835 841 875 898 898 925 978 1075 1103 1139 1213 1285 1362 1464 1538 1592 1592 1595 1604 1625 1633 3284 3298 3302 3580 3692 3695 3705 3710 3712 3773 3774 3774 3778 3789", "B3LYP-D4_atoms_Å": "Ru 0.000 0.000 0.000; C 3.987 -0.638 1.084; C 2.997 -0.514 0.150; N 1.806 -0.269 0.818; C 2.073 -0.247 2.130; N 3.378 -0.471 2.312; H 5.052 -0.827 0.988; H 3.048 -0.573 -0.933; H 1.353 -0.084 2.928; O 0.553 -1.147 -1.663; O 0.706 1.640 -0.980; O -0.699 -1.643 0.984; O -0.562 1.157 1.653; O -1.884 0.270 -0.849; H -1.509 1.385 1.681; H -1.352 -1.496 1.692; H 0.782 1.584 -1.950; H -1.940 0.377 -1.815; H 0.879 -2.041 -1.456; H 3.841 -0.509 3.220; H -1.010 -2.392 0.443; H 0.310 2.502 -0.760; H -0.166 -1.274 -2.308; H -2.474 0.935 -0.452; H -0.085 2.003 1.730", "its_clusters_with_outer_waters": [{"hydrogen_bonds_given_to_the_outer_waters": 10, "hydrogen_bonds_taken_from_them": 1, "ωB97M-V_charge_on_them_e": 0.78, "B3LYP-D4_bonds_to_the_centre_Å": {"ring N of C₃H₄N₂": [2.014], "H₂O": [2.034, 2.053, 2.071, 2.097, 2.109]}, "ωB97M-V_chemical_potential_less_that_with_no_outer_waters_kJ_per_mol": -80.5}], "the_first_cluster's_B3LYP-D4_atoms_Å": "Ru 0.000 0.000 0.000; C 3.786 -0.379 1.763; C 2.888 -0.624 0.761; N 1.698 0.010 1.082; C 1.874 0.626 2.254; N 3.122 0.403 2.686; H 4.820 -0.685 1.900; H 3.004 -1.197 -0.154; H 1.131 1.213 2.786; O 0.437 -1.936 -0.714; O 0.990 0.834 -1.570; O -1.018 -0.738 1.623; O -0.464 1.920 0.705; O -1.759 -0.146 -1.084; H -1.371 1.894 1.114; H -1.849 -0.221 1.775; H 1.185 0.336 -2.416; H -1.622 -0.530 -1.983; H -0.050 -2.598 -0.152; H 3.511 0.761 3.558; H -1.209 -1.717 1.547; H 0.652 1.745 -1.787; H 0.052 -2.030 -1.618; H -2.474 0.562 -1.093; H -0.480 2.567 -0.045; O 1.455 -0.352 -3.893; H 2.313 -0.776 -4.046; H 1.330 0.316 -4.611; O -0.168 3.221 -1.633; H 0.297 4.062 -1.756; H -0.992 3.260 -2.187; O -1.009 -5.521 2.469; H -0.889 -6.331 1.948; H -1.793 -5.696 3.014; O 0.775 1.542 -5.726; H 0.912 1.373 -6.673; H 1.125 2.435 -5.573; O -0.833 -1.557 -3.174; H 0.002 -1.248 -3.604; H -1.191 -2.272 -3.721; O -3.425 -2.452 -0.415; H -3.643 -2.842 -1.275; H -2.921 -1.642 -0.628; O -1.202 -3.264 0.942; H -1.171 -4.092 1.482; H -2.066 -3.235 0.467; O -2.858 1.246 1.662; H -3.361 1.418 0.840; H -3.353 1.667 2.406; O -3.664 1.647 -1.031; H -4.501 1.275 -1.348; H -3.348 2.251 -1.753; O -2.452 2.993 -3.032; H -2.844 3.716 -3.544; H -2.235 2.268 -3.684; O -4.117 2.376 3.810; H -4.152 3.345 3.773; H -5.042 2.103 3.925; O -1.775 0.983 -4.687; H -1.620 0.159 -4.192; H -0.903 1.197 -5.086"}], "run_times": ["a search by a learned potential (OrbMol-v2, with a cheap continuum), with single points by B3LYP-D4 in C-PCM water in PySCF, 6 runs (3 to 25 atoms): 18 to 437 s each on 8 vCPUs (AMD EPYC, Intel Xeon).", "relaxation of the likeliest forms by B3LYP-D4 in C-PCM water, in PySCF, 2 runs (19 atoms): 747 to 863 s each on 8 vCPUs (AMD EPYC).", "a search by a learned potential (OrbMol-v2, with a cheap continuum), with single points and forces by B3LYP-D4 in C-PCM water in PySCF, 3 runs (19 to 25 atoms): 160 to 565 s each on 8 vCPUs (AMD EPYC, Intel Xeon).", "relaxation of the likeliest forms by B3LYP-D4 in C-PCM water, in PySCF, 2 runs (3 to 9 atoms): 17 to 33 s each on 4 vCPUs (AMD EPYC).", "vibrations by B3LYP-D4 in C-PCM water, in PySCF, 2 runs (3 to 9 atoms): 5 to 77 s each on 4 vCPUs (AMD EPYC).", "def2-TZVPD single points in PySCF, in four functionals in SMD water, and in ωB97M-V also in C-PCM and a vacuum, 10 runs (3 to 25 atoms): 11 to 1,190 s each on 4 vCPUs (AMD EPYC, Intel Xeon).", "vibrations by B3LYP-D4 in C-PCM water, in PySCF, 2 runs (19 to 25 atoms): 388 to 810 s each on 16 vCPUs (AMD EPYC).", "a search of outer waters by a learned potential (OrbMol-v2, with a cheap continuum), 7 runs (45 to 61 atoms): 651 to 1,204 s each on 32 vCPUs (AMD EPYC, Intel Xeon).", "relaxation with outer waters by B3LYP-D4 in C-PCM water, in PySCF, 6 runs (45 to 55 atoms): 362 to 1,447 s each on 16 vCPUs (AMD EPYC, Intel Xeon).", "vibrations with outer waters by B3LYP-D4 in C-PCM water, in PySCF, 17 runs (45 to 61 atoms): 1,220 to 2,259 s each on 32 vCPUs (AMD EPYC, Intel Xeon).", "def2-TZVPD single points in PySCF, in three functionals in SMD water, 6 runs (45 to 55 atoms): 519 to 2,246 s each on 16 vCPUs (AMD EPYC, Intel Xeon).", "relaxation of the likeliest forms by B3LYP-D4 in C-PCM water, in PySCF, 2 runs (25 atoms): 1,076 to 2,202 s each on 16 vCPUs (AMD EPYC).", "relaxation with outer waters by B3LYP-D4 in C-PCM water, in PySCF (61 atoms): 2,169 s on 32 vCPUs (AMD EPYC).", "def2-TZVPD single points in PySCF, in three functionals in SMD water (61 atoms): 1,460 s on 32 vCPUs (Intel Xeon)."]}